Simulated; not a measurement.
{"conductor": "AuAl2 (fluorite)", "space_group": "Fm-3m (225)", "shape": "a free-standing (110) film", "atoms_in_the_bare_cut's_repeat": "Al28Au14", "nominal_thickness_nm_at_r²SCAN's_lattice": 2.97, "series": ["The (110) films of AuAl2 (fluorite)", "Conductors' bare films of about 3 nm in thickness"], "about": "The ballistic conductance counts the channels that are open along the current, with the atoms at rest. It's the most that this perfect periodic structure could pass, with ideal contacts, and isn't a resistivity: a real line conducts far less once it's longer than a mean free path, and roughness can scatter its surface's states most.", "method": "Plane-wave PAW DFT in VASP, in r²SCAN, PBEsol, RPBE and PBEsol+SOC, at 450 eV, with the datasets Al and Au, about 15 Å of vacuum and no dipole correction. The structure is r²SCAN's, and in PBEsol and RPBE it's scaled evenly to that method's own bulk volume, without being relaxed again. PBEsol+SOC adds spin–orbit coupling to PBEsol's converged potential, without further self-consistency. The self-consistent run, which gives the work function, has a Gaussian smearing of 0.06 eV, and k-points that span 60 Å or more. In its fixed potential we took the bands and their slopes at 88 k-points in r²SCAN. Our own script then continued each level linearly across its cell of that mesh, found the chemical potential at 300 K, and averaged the number of open channels over the electrons' energies. The bulk's values are calculated likewise, along the same direction. The nominal thickness is that of a layer that holds the conductor's atoms at the bulk's mean volume for an atom. The excess energy is at 0 K, over as much of the bulk crystal as its atoms make. 1 fΩ m² is 10⁻¹⁵ Ω m², and one quantum is 77.5 µS.", "structure_found_by": "It's a flat cut through the crystal. It keeps r²SCAN's bulk lattice along its plane, in the shortest repeat. PBEsol relaxed all its atoms, both as cut and from a shaken start with no symmetry. The shaken one ended no lower, to within 11 meV, so r²SCAN then relaxed the other. Longer repeats and other packings weren't searched, so it needn't be the lowest form, and a real film might reconstruct or break up. r²SCAN's relaxation has 0.1 eV of smearing, and k-points that span 40 Å or more. With those it also tried a start with parallel moments and one with mixed signs. No moment of 0.1 μB stayed that lowers the cell by 3 meV, so the final runs start with no spin.", "tests": "Our sums gave free electrons' exact conductance within 1% in one, two and three dimensions, but they can miscount at a node or a small gap, usually upwards, unless the mesh there is very fine. Several metals' bulk conductances are within about 1% of those that a second code, our DFT code, gave by another method, and CoSi's and CuAl2's within 3%. A finer mesh moved most tested bulks' by at most about 1%. In seven films, of Cu, Ru, Mo, NiAl, MoP, CoSi and NbAs, a cutoff of 600 eV, 5 Å more vacuum, denser k-points or a finer mesh for the bands moved r²SCAN's conductance by at most 1.1%, its excess energy by 0.4% and its work function by 0.03 eV (0.7%). ", "lab_check": "The conductance hasn't been checked against measurements. The work functions missed our check, on 24 clean faces of ten elements, in films of 1.5 nm or more, against Derry, Kern and Worth's recommended values (as arXiv:1902.07811 quotes them). On average r²SCAN's were 0.28 eV (5.9%) off, PBEsol's 0.20 eV (4.2%) and RPBE's 0.41 eV (8.7%), mostly too low, where our mark was 5%. Their changes between faces were 38 to 43% off, against a mark of 35%, though about 89% had the right sign.", "results": {"r²SCAN": {"ballistic_conductance_along": {"[1-10]": {"in_quanta_of_2e2_over_h_per_nm_of_width": 25.1, "per_area_of_the_cross_section_per_fOhm_m2": 0.655, "the_bulk's_per_fOhm_m2": 0.712, "over_the_bulk's": 0.919, "quanta_with_the_chemical_potential_shifted_by_eV": {"-0.2": 25.2, "-0.1": 24.9, "+0.1": 24.2, "+0.2": 22.5}, "conductivity_over_the_bulk's_if_all_states_had_one_lifetime": 0.799}, "[001]": {"in_quanta_of_2e2_over_h_per_nm_of_width": 23.3, "per_area_of_the_cross_section_per_fOhm_m2": 0.608, "the_bulk's_per_fOhm_m2": 0.734, "over_the_bulk's": 0.829, "quanta_with_the_chemical_potential_shifted_by_eV": {"-0.2": 23.6, "-0.1": 23.7, "+0.1": 22.2, "+0.2": 21.4}, "conductivity_over_the_bulk's_if_all_states_had_one_lifetime": 0.593}}, "density_of_states_at_the_chemical_potential_per_eV_and_atom_of_the_conductor": 0.326, "the_bulk's_density_of_states": 0.292, "work_function_eV": 4.62, "excess_energy_eV_per_atom": 0.101, "excess_energy_per_nominal_surface_J_m2": 1.34}, "PBEsol": {"lengths_scaled_by": 0.9993, "ballistic_conductance_along": {"[1-10]": {"in_quanta_of_2e2_over_h_per_nm_of_width": 25.4, "per_area_of_the_cross_section_per_fOhm_m2": 0.663, "the_bulk's_per_fOhm_m2": 0.717, "over_the_bulk's": 0.925, "quanta_with_the_chemical_potential_shifted_by_eV": {"-0.2": 25.1, "-0.1": 25.3, "+0.1": 24.2, "+0.2": 22.9}, "conductivity_over_the_bulk's_if_all_states_had_one_lifetime": 0.796}, "[001]": {"in_quanta_of_2e2_over_h_per_nm_of_width": 23.7, "per_area_of_the_cross_section_per_fOhm_m2": 0.617, "the_bulk's_per_fOhm_m2": 0.742, "over_the_bulk's": 0.831, "quanta_with_the_chemical_potential_shifted_by_eV": {"-0.2": 24.2, "-0.1": 24.3, "+0.1": 22.6, "+0.2": 21.6}, "conductivity_over_the_bulk's_if_all_states_had_one_lifetime": 0.601}}, "density_of_states_at_the_chemical_potential_per_eV_and_atom_of_the_conductor": 0.34, "the_bulk's_density_of_states": 0.302, "work_function_eV": 4.6, "excess_energy_eV_per_atom": 0.101, "excess_energy_per_nominal_surface_J_m2": 1.34}, "RPBE": {"lengths_scaled_by": 1.015, "ballistic_conductance_along": {"[1-10]": {"in_quanta_of_2e2_over_h_per_nm_of_width": 24.7, "per_area_of_the_cross_section_per_fOhm_m2": 0.634, "the_bulk's_per_fOhm_m2": 0.698, "over_the_bulk's": 0.907, "quanta_with_the_chemical_potential_shifted_by_eV": {"-0.2": 24.8, "-0.1": 24.6, "+0.1": 23.9, "+0.2": 22.1}, "conductivity_over_the_bulk's_if_all_states_had_one_lifetime": 0.775}, "[001]": {"in_quanta_of_2e2_over_h_per_nm_of_width": 23.8, "per_area_of_the_cross_section_per_fOhm_m2": 0.613, "the_bulk's_per_fOhm_m2": 0.727, "over_the_bulk's": 0.843, "quanta_with_the_chemical_potential_shifted_by_eV": {"-0.2": 24.4, "-0.1": 24.6, "+0.1": 22.8, "+0.2": 21.7}, "conductivity_over_the_bulk's_if_all_states_had_one_lifetime": 0.612}}, "density_of_states_at_the_chemical_potential_per_eV_and_atom_of_the_conductor": 0.348, "the_bulk's_density_of_states": 0.309, "work_function_eV": 4.42, "excess_energy_eV_per_atom": 0.08, "excess_energy_per_nominal_surface_J_m2": 1.03}, "PBEsol+SOC": {"lengths_scaled_by": 0.9993, "ballistic_conductance_along": {"[1-10]": {"in_quanta_of_2e2_over_h_per_nm_of_width": 23.1, "per_area_of_the_cross_section_per_fOhm_m2": 0.604, "the_bulk's_per_fOhm_m2": 0.666, "over_the_bulk's": 0.907, "quanta_with_the_chemical_potential_shifted_by_eV": {"-0.2": 23.6, "-0.1": 23.3, "+0.1": 22.1, "+0.2": 20.7}, "conductivity_over_the_bulk's_if_all_states_had_one_lifetime": 0.78}, "[001]": {"in_quanta_of_2e2_over_h_per_nm_of_width": 18.5, "per_area_of_the_cross_section_per_fOhm_m2": 0.483, "the_bulk's_per_fOhm_m2": 0.661, "over_the_bulk's": 0.731, "quanta_with_the_chemical_potential_shifted_by_eV": {"-0.2": 20.4, "-0.1": 20.0, "+0.1": 16.5, "+0.2": 17.6}, "conductivity_over_the_bulk's_if_all_states_had_one_lifetime": 0.453}}, "density_of_states_at_the_chemical_potential_per_eV_and_atom_of_the_conductor": 0.328, "the_bulk's_density_of_states": 0.302}}, "agreement_on_the_conductance_per_area": {"[1-10]": {"range_across_methods_as_percent_of_their_mean": 9, "it_is": "below the bulk's in every method"}, "[001]": {"range_across_methods_as_percent_of_their_mean": 23, "it_is": "below the bulk's in every method"}}, "inside_the_film": {"about": "In r²SCAN. The shares of the conductance along [1-10] weigh each state by its projections on the atoms' spheres, which favour d orbitals.", "layers": 14, "spacings_of_the_top_layers_in_the_bulk_and_here_A": [[2.123, 2.099], [2.123, 2.116], [2.123, 2.114]], "percent_of_the_conductance_by_layer_from_the_top": [["Al2Au", 8.8], ["Al2Au", 7.0], ["Al2Au", 7.1], ["Al2Au", 6.7], ["Al2Au", 6.8], ["Al2Au", 6.9], ["Al2Au", 6.8], ["Al2Au", 6.8], ["Al2Au", 6.9], ["Al2Au", 6.8], ["Al2Au", 6.7], ["Al2Au", 7.1], ["Al2Au", 7.0], ["Al2Au", 8.8]], "surface_states": {"about": "States with over three quarters of their weight within 5 Å of the outermost atoms. We haven't tested which of them are topological.", "percent_of_the_conductance": 13, "percent_of_the_atoms_that_lie_there": 43}}, "structure_in_r²SCAN": {"repeat_A": [[4.2457, 0.0, 0.0], [0.0, 6.0043, 0.0]], "currents'_directions": {"[1-10]": [1.0, 0.0, 0.0], "[001]": [0.0, 1.0, 0.0]}, "atoms_A": [["Au", 0.0, 6.004, 7.587], ["Al", 2.123, 1.485, 7.547], ["Al", 2.123, 4.519, 7.547], ["Au", 2.123, 3.002, 9.668], ["Al", 0.0, 4.49, 9.655], ["Al", 0.0, 1.514, 9.655], ["Au", 0.0, 6.004, 11.763], ["Al", 2.123, 1.485, 11.782], ["Al", 2.123, 4.519, 11.782], ["Au", 2.123, 3.002, 13.882], ["Al", 0.0, 4.505, 13.894], ["Al", 0.0, 1.5, 13.894], ["Au", 0.0, 6.004, 16.011], ["Al", 2.123, 1.498, 16.005], ["Al", 2.123, 4.506, 16.005], ["Au", 2.123, 3.002, 18.123], ["Al", 0.0, 4.499, 18.125], ["Al", 0.0, 1.505, 18.125], ["Au", 0.0, 6.004, 20.245], ["Al", 2.123, 1.498, 20.238], ["Al", 2.123, 4.506, 20.238], ["Au", 2.123, 3.002, 22.355], ["Al", 0.0, 4.501, 22.362], ["Al", 0.0, 1.504, 22.362], ["Au", 0.0, 6.004, 24.477], ["Al", 2.123, 1.497, 24.475], ["Al", 2.123, 4.507, 24.475], ["Au", 2.123, 3.002, 26.589], ["Al", 0.0, 4.5, 26.595], ["Al", 0.0, 1.504, 26.595], ["Au", 0.0, 6.004, 28.718], ["Al", 2.123, 1.503, 28.706], ["Al", 2.123, 4.502, 28.706], ["Au", 2.123, 3.002, 30.837], ["Al", 0.0, 4.487, 30.818], ["Al", 0.0, 1.517, 30.818], ["Au", 0.0, 6.004, 32.932], ["Al", 2.123, 1.488, 32.945], ["Al", 2.123, 4.517, 32.945], ["Au", 2.123, 3.002, 35.013], ["Al", 0.0, 4.487, 35.053], ["Al", 0.0, 1.517, 35.053]]}, "run_times": ["r²SCAN relaxation of a bulk crystal, in VASP, 2 runs (3 atoms): 28 to 55 s each on 16 vCPUs (AMD EPYC, Intel Xeon).", "r²SCAN bands of a bulk crystal, in VASP (3 atoms): 250 s on 32 vCPUs (AMD EPYC).", "PBEsol relaxation of a bulk crystal, in VASP, 2 runs (3 atoms): 12 to 22 s each on 16 vCPUs (AMD EPYC, Intel Xeon).", "PBEsol bands of a bulk crystal, in VASP (3 atoms): 193 s on 32 vCPUs (AMD EPYC).", "RPBE relaxation of a bulk crystal, in VASP, 2 runs (3 atoms): 10 to 20 s each on 16 vCPUs (Intel Xeon).", "RPBE bands of a bulk crystal, in VASP (3 atoms): 157 s on 32 vCPUs (AMD EPYC).", "PBEsol bands with spin–orbit coupling of a bulk crystal, in VASP (3 atoms): 761 s on 32 vCPUs (Intel Xeon).", "PBEsol relaxation of a film, in VASP, 2 runs (42 atoms): 985 to 1,919 s each on 32 vCPUs (AMD EPYC, Intel Xeon).", "r²SCAN relaxation of a film, in VASP (42 atoms): 1,424 s on 32 vCPUs (AMD EPYC).", "r²SCAN single point of a film, in VASP, 2 runs (42 atoms): 1,462 to 4,478 s each on 32 vCPUs (AMD EPYC).", "r²SCAN bands of a film, in VASP (42 atoms): 3,598 s on 32 vCPUs (Intel Xeon).", "r²SCAN single point of a bulk crystal, in VASP (3 atoms): 153 s on 16 vCPUs (AMD EPYC).", "PBEsol bands of a film, in VASP (42 atoms): 3,062 s on 32 vCPUs (AMD EPYC).", "PBEsol single point of a bulk crystal, in VASP (3 atoms): 56 s on 16 vCPUs (AMD EPYC).", "RPBE bands of a film, in VASP (42 atoms): 2,695 s on 32 vCPUs (Intel Xeon).", "RPBE single point of a bulk crystal, in VASP (3 atoms): 65 s on 16 vCPUs (AMD EPYC).", "PBEsol bands with spin–orbit coupling of a film, in VASP (42 atoms): 10,251 s on 32 vCPUs (AMD EPYC)."]}